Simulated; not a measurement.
{"formula": "Na3LiFeH6", "space_group": "R-3m", "property": "Mössbauer parameters", "of": {"nucleus": "57Fe"}, "method": {"name": "r²SCAN", "program": "dft", "known_error": "In our tests its isomer shifts missed 37 measured ones by 0.07 mm/s on average, and its splittings were typically a quarter off, but far more in FeSi, FeP and FeSe and where d orbitals are nearly degenerate."}, "notes": ["The parameters are for atoms at rest. Velocities are for the γ ray of 14.41 keV. The splitting has the sign of eQVzz, for the excited level's tabulated quadrupole moment Q of +160 mb (Stone, IAEA, INDC(NDS)-0833, 2021).", "The isomer shift is against α-iron, at room temperature, from the density at the nucleus by a straight line that is fitted to the measured shifts of 37 sites.", "The remaining notes are on the crystal's structure and ground state.", "The gap in r²SCAN is typically 20 to 30% too narrow, by our tests.", "r²SCAN puts the magnetic metals Cr, Fe and Co too low in energy beside many of their compounds, so this crystal's energy above the hull may be too high."], "structure": {"cell": {"a": 9.465, "c": 4.912}, "sites": [["Na", "9d", 0.5, 0, 0.5], ["Li", "3b", 0, 0, 0.5], ["Fe", "3a", 0, 0, 0], ["H", "18h", 0.0799, 0.9201, 0.1978]], "relaxed_in": "r²SCAN", "starting_structure": "a calculated one, made by putting other elements into a structure from the Materials Project or the Crystallography Open Database and relaxing it with the learned potential PET-OMat"}, "values": {"sites": {"Fe": {"isomer_shift_mm_per_s": 0.18, "quadrupole_splitting_mm_per_s": 0.0, "Vzz_1e21_V_per_m2": -0.012, "asymmetry": 0, "Vzz_axis": "along c"}}}, "ground_state": {"method": "r²SCAN", "program": "dft", "energy_above_hull_meV_per_atom": 19, "magnetic_order": "none"}, "notes_on_the_results": {"notes": ["By Löwdin's projections, Fe's d orbitals hold 7.22 electrons, and dxy + dx²−y² − (dxz + dyz)/2 − dz² is +0.05, with z along the axis of Vzz. These counts move charge from anions to cations, so they compare only between sites with like neighbours, and to about 0.03 electron. A positive imbalance makes Vzz more positive, but uneven p orbitals, which aren't counted, often outweigh it."]}, "run_times": {"this_property": ["r²SCAN single point with electric field gradients (11 atoms, 392 k-points): 12 s on 4 vCPUs (Intel Xeon).", "r²SCAN single point (11 atoms, 392 k-points): 14 s on 4 vCPUs (Intel Xeon).", "Together these used 1.7 vCPU-minutes."]}}